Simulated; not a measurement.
{"series": "Core levels of aldehydes and ketones, as free molecules", "what_changes": "the groups on the carbonyl", "about": "These values are gathered from the members' own records, and the series may have further members that aren't given here. A pair of members is compared in the methods that have both. The methods disagree on it if two put it in opposite orders, each by more than any stated margin, and it's otherwise too close to tell if one is within that margin. Signs are counted likewise. A percentage is null where the mean size is within the margin. Agreement between methods doesn't show that they're right.", "quantities": [{"quantity": "C 1s binding energy from the vacuum level, in eV", "methods_and_checks": ["Plane-wave PAW DFT in VASP 6.6.1, as the difference of total energies with and without a core hole, corrected on a surface for the hole's periodic images. Each functional takes the same structure, which r²SCAN+rVV10 in our DFT code relaxed, mostly from a learned potential's proposal. Each element's binding energies are tied to one measured line, so the functionals' agreement on their size shows little, and it's their changes between members that test them. The runs have a frozen core, and on our test molecules r²SCAN's 2p shifts of Al, Si, P and S were on average 6 to 7% larger than all-electron PySCF's, by up to 0.6 eV, and some metals' were off by as large a share or more. A small shift whose initial- and final-state parts nearly cancel can be off by a larger one. A member with unlike atoms of an element gives the sort that its note names. Unless the quantity names an element, that atom can be of another element from one member to the next, as the one that binds comes first. Outside metals each face has its own zero, its vacuum level, so a change of binding energy between faces includes that of their potentials, and spectra wouldn't show it as it stands. Members can differ in their site and coverage, and their own records have the known errors."], "members": [{"member": "HCHO", "note": "1s of C bonded to 2 H and O", "r²SCAN": 294.64, "HSE06": 294.67, "RPBE": 294.47, "PBEsol": 294.59}, {"member": "MeCHO", "note": "1s of C bonded to 3 H and C", "r²SCAN": 291.47, "HSE06": 291.5, "RPBE": 291.42, "PBEsol": 291.48}, {"member": "acetone", "note": "1s of C bonded to 3 H and C", "r²SCAN": 291.13, "HSE06": 291.17, "RPBE": 291.06, "PBEsol": 291.13}, {"member": "butanal", "note": "1s of C bonded to 3 H and C", "r²SCAN": 290.79, "HSE06": 290.8, "RPBE": 290.75, "PBEsol": 290.82}, {"member": "benzaldehyde", "note": "1s of C bonded to H, O and C", "r²SCAN": 293.03, "HSE06": 293.25, "RPBE": 292.79, "PBEsol": 292.98}], "agreement": {"margin": 0.1, "all methods": {"on_each_member's_sign": {"agree": 5, "disagree": 0}, "on_each_pair's_order": {"agree": 10, "disagree": 0}}, "HSE06 against r²SCAN": {"on_each_member's_sign": {"agree": 5, "disagree": 0}, "on_each_pair's_order": {"agree": 10, "disagree": 0}, "mean_difference": 0.066, "mean_absolute_difference_as_percent_of_the_mean_size": 0.0, "mean_absolute_difference_in_changes_between_members_as_percent_of_their_mean_size": 4.5}, "RPBE against r²SCAN": {"on_each_member's_sign": {"agree": 5, "disagree": 0}, "on_each_pair's_order": {"agree": 10, "disagree": 0}, "mean_difference": -0.114, "mean_absolute_difference_as_percent_of_the_mean_size": 0.0, "mean_absolute_difference_in_changes_between_members_as_percent_of_their_mean_size": 5.4}, "PBEsol against r²SCAN": {"on_each_member's_sign": {"agree": 5, "disagree": 0}, "on_each_pair's_order": {"agree": 10, "disagree": 0}, "mean_difference": -0.012, "mean_absolute_difference_as_percent_of_the_mean_size": 0.0, "mean_absolute_difference_in_changes_between_members_as_percent_of_their_mean_size": 2.3}}}, {"quantity": "O 1s binding energy from the vacuum level, in eV", "methods_and_checks": ["Plane-wave PAW DFT in VASP 6.6.1, as the difference of total energies with and without a core hole, corrected on a surface for the hole's periodic images. Each functional takes the same structure, which r²SCAN+rVV10 in our DFT code relaxed, mostly from a learned potential's proposal. Each element's binding energies are tied to one measured line, so the functionals' agreement on their size shows little, and it's their changes between members that test them. The runs have a frozen core, and on our test molecules r²SCAN's 2p shifts of Al, Si, P and S were on average 6 to 7% larger than all-electron PySCF's, by up to 0.6 eV, and some metals' were off by as large a share or more. A small shift whose initial- and final-state parts nearly cancel can be off by a larger one. A member with unlike atoms of an element gives the sort that its note names. Unless the quantity names an element, that atom can be of another element from one member to the next, as the one that binds comes first. Outside metals each face has its own zero, its vacuum level, so a change of binding energy between faces includes that of their potentials, and spectra wouldn't show it as it stands. Members can differ in their site and coverage, and their own records have the known errors."], "members": [{"member": "HCHO", "note": "1s of O bonded to C", "r²SCAN": 539.44, "HSE06": 539.43, "RPBE": 539.46, "PBEsol": 539.61}, {"member": "MeCHO", "note": "1s of O bonded to C", "r²SCAN": 538.45, "HSE06": 538.46, "RPBE": 538.43, "PBEsol": 538.56}, {"member": "acetone", "note": "1s of O bonded to C", "r²SCAN": 537.78, "HSE06": 537.8, "RPBE": 537.75, "PBEsol": 537.88}, {"member": "butanal", "note": "1s of O bonded to C", "r²SCAN": 538.2, "HSE06": 538.2, "RPBE": 538.15, "PBEsol": 538.29}, {"member": "benzaldehyde", "note": "1s of O bonded to C", "r²SCAN": 537.4, "HSE06": 537.4, "RPBE": 537.31, "PBEsol": 537.5}], "agreement": {"margin": 0.1, "all methods": {"on_each_member's_sign": {"agree": 5, "disagree": 0}, "on_each_pair's_order": {"agree": 10, "disagree": 0}}, "HSE06 against r²SCAN": {"on_each_member's_sign": {"agree": 5, "disagree": 0}, "on_each_pair's_order": {"agree": 10, "disagree": 0}, "mean_difference": 0.004, "mean_absolute_difference_as_percent_of_the_mean_size": 0.0, "mean_absolute_difference_in_changes_between_members_as_percent_of_their_mean_size": 1.5}, "RPBE against r²SCAN": {"on_each_member's_sign": {"agree": 5, "disagree": 0}, "on_each_pair's_order": {"agree": 10, "disagree": 0}, "mean_difference": -0.034, "mean_absolute_difference_as_percent_of_the_mean_size": 0.0, "mean_absolute_difference_in_changes_between_members_as_percent_of_their_mean_size": 5.3}, "PBEsol against r²SCAN": {"on_each_member's_sign": {"agree": 5, "disagree": 0}, "on_each_pair's_order": {"agree": 10, "disagree": 0}, "mean_difference": 0.114, "mean_absolute_difference_as_percent_of_the_mean_size": 0.0, "mean_absolute_difference_in_changes_between_members_as_percent_of_their_mean_size": 3.6}}}]}